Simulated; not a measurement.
{"formula": "Rb8Bi2Se", "space_group": "Immm", "property": "orbital make-up of the electronic states", "method": {"name": "r²SCAN+rVV10, with Löwdin's projections of the states", "program": "our DFT code", "known_error": "In our tests on 61 crystals, our DFT code and VASP agreed within 0.05 eV on a centre and 1 point on a share nine times in ten, but another choice of orbitals often changes a share by 10 to 60% of itself, and typically moves a centre by 0.1 eV, or by 0.3 for an early metal's d and 0.7 for a metal's p."}, "notes": ["Our DFT code projects the states on free atoms' orbitals, made orthogonal by Löwdin's method, and our own script averages over energy, so counts and shares are approximate.", "A shell's centre is the mean energy of the middle 80% of its filled states, over all its element's atoms, and its marks are the means around their 10% and 90% points. Its count includes its share of the bonds, so a formally empty shell has one too.", "Energies are from the valence-band top, and states are counted down to −17 eV. A shell may have gaps between its marks, so its centre is a mean and needn't be a level. Weight in a distant band can pull a mark far out, and the centre too.", "The shares of the highest filled and the lowest empty state are means over any states that are degenerate with them. Those within 0.3 eV can differ, since a flatter band nearby can outweigh that state.", "These states are calculated without spin–orbit coupling, which would split Bi 6p, Rb 4p and Se 4p, and could mix or swap the make-up of the band edges.", "The remaining notes are on the crystal's structure and ground state.", "The ground state's two gaps alone don't show whether spin–orbit coupling has inverted the bands.", "Without spin–orbit coupling, the gap in r²SCAN+rVV10 of a compound of Pb, Bi or Po can be far wider than the real one, as it is in PbTe and Bi₂Te₃.", "With spin–orbit coupling a gap in r²SCAN+rVV10 is usually too narrow, unless the bands are inverted, so it needn't be nearer the real one than the gap without."], "caution": "Some of these results are doubtful; see the notes after them.", "structure": {"cell": {"a": 6.215, "b": 8.336, "c": 18.841}, "sites": [["Rb", "4g", 0, 0.255, 0], ["Rb", "4i", 0, 0, 0.1979], ["Rb", "8l", 0, 0.2468, 0.3585], ["Bi", "4j", 0.5, 0, 0.3236], ["Se", "2b", 0, 0.5, 0.5]], "relaxed_in": "r²SCAN+rVV10", "starting_structure": "a calculated one from the Alexandria database"}, "values": {"filled_shells": {"Rb 4p": {"electrons_per_atom": 6.0, "centre_eV": -12.45, "lower_mark_eV": -12.9, "upper_mark_eV": -12.1}, "Bi 6s": {"electrons_per_atom": 1.8, "centre_eV": -8.94, "lower_mark_eV": -9.0, "upper_mark_eV": -8.9}, "Bi 6p": {"electrons_per_atom": 4.7, "centre_eV": -0.38, "lower_mark_eV": -0.8, "upper_mark_eV": -0.1}, "Se 4p": {"electrons_per_atom": 5.4, "centre_eV": -1.94, "lower_mark_eV": -2.1, "upper_mark_eV": -1.7}}, "shares_within_0.3_eV_of_the_valence_band_top_percent": {"Bi 6p": 88, "the rest": 11}, "shares_within_0.3_eV_of_the_conduction_band_bottom_percent": {"Bi 6p": 13, "Bi 6s": 11, "Se 4p": 1, "the rest": 75}, "shares_of_the_highest_filled_state_percent": {"Bi 6p": 94, "the rest": 6}, "shares_of_the_lowest_empty_state_percent": {"Bi 6s": 13, "Bi 6p": 3, "the rest": 84}}, "ground_state": {"method": "r²SCAN+rVV10", "program": "our DFT code", "energy_above_hull_meV_per_atom": 17, "magnetic_order": "none"}, "notes_on_the_results": {"notes": ["The highest energy at which Rb 4p holds most of the states is −12.01 eV, and the next band begins 0.40 eV above that.", "The rest of the states lies in shells that aren't named, such as most elements' outer s, or in no orbital, as between the atoms. At the conduction-band bottom it is so large that the named shells are a poor description. Most metals' empty p shells aren't projected on, so their neighbours' counts and shares take in part of that weight."]}, "run_times": {"this_property": ["Our DFT code, r²SCAN+rVV10 single point with density of states (11 atoms, 5×5×5 k-mesh, 10×10×10 k-mesh for the density of states): 59 s on 16 vCPUs (Intel Xeon)."]}}